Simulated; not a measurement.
{"material": "amorphous Hf₀.₈Zr₀.₂O₁.₄₅N₀.₃₆ on Si", "family": "amorphous insulators on silicon, germanium and other cubic channels", "design": {"channel": "Si", "host": "Hf", "guest": "Zr", "share": 0.2, "nitrogen": 0.2}, "what": "band alignment of amorphous Hf₀.₈Zr₀.₂O₁.₄₅N₀.₃₆ and Si(001), as the mean of 10 stacks", "method": "A stack is periodic, with two abrupt interfaces on Si(001), and has no native oxide, interlayer, hydrogen or fixed charge. The insulator has just enough extra anions to take the electrons of the faces' cut bonds. The insulator was melted and quenched between the faces by the learned potential PET-MAD, with every mass set to 25 u, under restraints that keep the channel whole, its back bonds free of anions, the anions apart and the film unpolarised. Then r²SCAN relaxed it for up to about eight steps at one k-point, with the channel's inner planes held, and lined up the two sides by the potentials at their atoms. The insulator's edges are medians over 6 cells of the glass alone, which PET-MAD quenched and r²SCAN relaxed. They are from PBE0 with 1/ε∞ of exact exchange, in one snapshot of PET-MAD's zero-point and 300 K vibrations. The channel's edges are HSE06's at r²SCAN's lattice, with the valence edge raised as spin–orbit coupling raises r²SCAN's. The code is our DFT code, but for the channel's lattice and spin–orbit shift and the glass's ε∞, which are VASP's. The optical permittivity is from r²SCAN in VASP.", "check_against_measurements": {"summary": "This method failed its check, against internal photoemission from one group on 12 channels and photoemission from seven groups on silicon. Between channels, a change in the insulator's conduction edge over the channel's valence edge was 0.68 eV off (root mean square), where 0.5 was allowed and predicting no change gives 0.70. A change of insulator was 0.69 eV off for electrons, against 0.64, and 0.87 for holes, against 0.92. Without silica, both were about twice as far off as predicting no change. Against internal photoemission, the conduction edges of insulators other than silica lay 0.5 eV too low on silicon, on average, and 0.5 eV too high on germanium. Barriers for holes were 0.7 eV too high on average, and Al₂O₃'s and HfO₂'s on silicon 0.9 to 2.3 eV too high. Nine of the alloy channels weren't compared, SiGe among them. The channel's gap, which the barrier for electrons subtracts, is unchecked, as are the density, the permittivity and the bonds.", "properties": {}}, "caveats": ["The potential feels no long-range field, and it sets where the ions near the interface end up, and so the interface's dipole. Melting eight pairs again in r²SCAN moved their mean barriers by up to 0.7 eV, and the standard errors leave that out.", "A stack has a gap if r²SCAN gives it over 0.3 eV at its one k-point. The others are averaged in, and the mean is unsound if they are the majority.", "By our own rule, a cell is partly crystallised if its cations' strongest Bragg peak is over half a perfect crystal's. Glassy ones have 0.15 to 0.4 of it, and some lie between.", "The hybrid's gaps of these glasses can miss those of real films by about 2 eV either way. Silica's is 9.9 eV against a measured 8.9 (Afanas'ev and Stesmans, 2000)."], "against_photoemission": "This very pair wasn't compared. In the check's HfO₂ on Si, the insulator's conduction edge over the channel's valence edge is 0.65 eV below the median of 3 series of measurements (whose values span 0.1 eV), and the barrier for holes is 1.12 eV above the median of 6 series of measurements (whose values span 0.6 eV). In the check's Hf₀.₉Si₀.₁O₂ on Si, the insulator's conduction edge over the channel's valence edge is 0.25 eV below one group's measured value, and the barrier for holes is 0.63 eV above one group's measured value. Nitrogen moves the valence edge, and this design may miss by another amount.", "percent_of_stacks_with_a_gap": 100.0, "channel_gap_ev": 1.117, "values": {"electron_barrier_ev": 0.826, "hole_barrier_ev": 2.692, "insulator_gap_ev": 4.635, "density_g_cm3": 8.657, "optical_permittivity": 4.859}, "standard_errors_of_sampling": {"electron_barrier_ev": 0.061, "hole_barrier_ev": 0.086, "insulator_gap_ev": 0.108, "density_g_cm3": 0.124, "optical_permittivity": 0.075}, "standard_deviation_between_stacks_ev": 0.11, "with_the_glass_edges_from": {"r2scan": {"electron_barrier_ev": 0.319, "hole_barrier_ev": 2.08}, "hse06": {"electron_barrier_ev": 0.665, "hole_barrier_ev": 2.611}, "dielectric_dependent_pbe0_at_rest": {"electron_barrier_ev": 0.886, "hole_barrier_ev": 2.752}}, "partly_crystallised_but_counted_with_the_rest": {"stacks": "0 of 10", "cells_of_the_glass": "2 of 6"}, "definitions": "The barrier for holes is the channel's valence edge less the insulator's, and that for electrons is the insulator's conduction edge less the channel's. By our own rule, the glass's valence edge passes over one filled level for every 20 anions, which in oxides usually puts it 0.2 to 0.7 eV under the highest, and with nitrogen can put it further. Its conduction edge passes over up to as many empty levels that are spread over fewer than ten atoms.", "run_times": ["r²SCAN and HSE06 on the channel's crystal in our DFT code (8 atoms): 26 s on 16 vCPUs (Intel Xeon).", "melt, quench and vibrations of the glass with PET-MAD, 6 runs (99 atoms): 2,174 to 2,354 s each on 4 vCPUs (AMD EPYC).", "r²SCAN relaxation of the glass in our DFT code, 6 runs (99 atoms): 204 to 895 s each on 16 vCPUs (AMD EPYC, Intel Xeon).", "levels of the glass in our DFT code, once with HSE06 and twice with dielectric-dependent PBE0, 6 runs (99 atoms): 381 to 1,133 s each on 16 vCPUs (AMD EPYC, Intel Xeon).", "melt and quench of the insulator on the channel with PET-MAD, 10 runs (215 atoms): 589 to 1,355 s each on 16 vCPUs (AMD EPYC, Intel Xeon).", "r²SCAN relaxation of the stack in our DFT code, 10 runs (215 atoms): 275 to 471 s each on 16 vCPUs (Intel Xeon)."]}